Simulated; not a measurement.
{"formula": "TiOF2", "space_group": "C222_1", "property": "lattice thermal conductivity", "of": {"temperature_K": 600}, "method": {"name": "the phonons' Boltzmann equation with three-phonon, four-phonon and isotope scattering, and wave-like tunnelling between branches, on forces from r²SCAN+rVV10", "program": "The DFT code, phono3py 4.13 and FourPhonon 1.3, with our own scripts for the force constants", "known_error": "In our test of r²SCAN near 300 K on 7 crystals with such strongly damped phonons, it was typically a factor of 1.4 from the measured value, and mostly too low."}, "notes": ["The crystal is taken as perfectly ordered, and any mixing of its elements on one kind of site, as in a solid solution, would usually lower the conductivity, and greatly if their masses differ widely.", "The conductivity is a mean over directions, for the perfect lattice as it is at 0 K, whether or not that survives to this temperature.", "The force constants were fitted to the forces in 86 randomly displaced supercells, with Born charges found by perturbation theory with r²SCAN.", "The strongest bonds set the cubic forces' share, which says little of a loosely held atom.", "The carriers' medians are weighted by the heat that each mode carries, and that of the free path needn't be the product of the other two. These medians follow whichever modes still carry the heat, so more scattering can raise them.", "The carriers' speed along a direction is only its part that way, and the figures that name no direction are of the mean.", "Branches are counted from the lowest at each wavevector.", "The phonons' mesh has 450 wavevectors, and a listed mode's share of the heat is that of all its equivalent wavevectors together. The modes nearest Γ also stand for the longer waves that the mesh misses, so their shares, and those of the lowest frequencies, depend on the mesh. The four-phonon rates are sampled at random, so the lifetime and share of a mode that is scattered mostly that way can be far off.", "Tunnelling between branches is in the conductivity, and is left out of the shares of the heat and of the medians.", "An element's sites are numbered in the order in which the structure lists them.", "Wavevectors q are in the reciprocal axes of the conventional cell.", "The remaining notes are on the crystal's structure and ground state.", "In a wide-gap oxide of Ti, V, Nb, Ta, Mo or W, the gap in r²SCAN+rVV10 is typically 0 to 15% below the measured edge of absorption, by our tests."], "caution": "Some of these results are doubtful; see the notes after them.", "values": {"conductivity_W_per_m_K": 2.9, "conductivity_by_axis_W_per_m_K": {"a": 2.7, "b": 1.7, "c": 4.3}, "isotopically_pure_conductivity_W_per_m_K": 2.9, "conductivity_in_100_nm_grains_W_per_m_K": 2.6, "conductivity_by_axis_within_one_100_nm_grain_W_per_m_K": {"a": 2.5, "b": 1.5, "c": 3.9}, "frequency_below_which_heat_is_carried_in_100_nm_grains_cm-1": {"50%": 88, "90%": 752}, "percent_of_heat_by_the_lowest_three_branches_in_100_nm_grains": 53, "lattice_thermal_diffusivity_mm2_per_s": 0.9, "isochoric_heat_capacity_MJ_per_m3_K": 3.18, "heat_carriers": {"median_free_path_nm": 5.3, "median_speed_km_per_s": 3.1, "median_lifetime_ps": 1.9, "percent_of_heat_capacity_that_carries_half_the_heat": 1.6}, "heat_carriers_along_the_best_direction": {"median_speed_km_per_s": 3.1, "median_lifetime_ps": 1.5, "percent_of_heat_capacity_that_carries_half_the_heat": 1.1}, "heat_carriers_along_the_worst_direction": {"median_speed_km_per_s": 2.0, "median_lifetime_ps": 4.5, "percent_of_heat_capacity_that_carries_half_the_heat": 0.3}, "frequency_below_which_heat_is_carried_cm-1": {"50%": 77, "90%": 728}, "percent_of_heat_by_frequency_cm-1": {"0 to 100": 61, "100 to 200": 14, "200 to 300": 5, "300 to 400": 2, "400 to 500": 1, "500 to 600": 1, "600 to 700": 3, "700 to 800": 8, "over 800": 5}, "percent_of_heat_by_branch": {"1": 21, "2": 18, "3": 19, "4": 7, "5": 4, "6": 1, "7 to 48": 29}, "modes_that_carry_the_most_heat": [{"branch": 3, "at": "q = (0, 0, 1/5)", "equivalent_wavevectors": 2, "frequency_cm-1": 52, "speed_km_per_s": 6.4, "lifetime_ps": 8.4, "percent_of_heat": 3.0}, {"branch": 3, "at": "q = (0, 1/5, 0)", "equivalent_wavevectors": 2, "frequency_cm-1": 30, "speed_km_per_s": 3.9, "lifetime_ps": 18, "percent_of_heat": 2.4}, {"branch": 3, "at": "q = (0, 1/5, 1/5)", "equivalent_wavevectors": 4, "frequency_cm-1": 60, "speed_km_per_s": 5.4, "lifetime_ps": 4.6, "percent_of_heat": 2.1}, {"branch": 2, "at": "q = (1/9, 0, 1/5)", "equivalent_wavevectors": 4, "frequency_cm-1": 37, "speed_km_per_s": 3.4, "lifetime_ps": 12, "percent_of_heat": 2.1}, {"branch": 2, "at": "q = (1/9, 1/5, 1/5)", "equivalent_wavevectors": 8, "frequency_cm-1": 42, "speed_km_per_s": 3.2, "lifetime_ps": 6.7, "percent_of_heat": 1.9}, {"branch": 3, "at": "q = (1/9, 1/5, 0)", "equivalent_wavevectors": 4, "frequency_cm-1": 54, "speed_km_per_s": 5.4, "lifetime_ps": 3.9, "percent_of_heat": 1.8}, {"branch": 1, "at": "q = (1/9, 1/5, 1/5)", "equivalent_wavevectors": 8, "frequency_cm-1": 35, "speed_km_per_s": 2.8, "lifetime_ps": 7.8, "percent_of_heat": 1.6}, {"branch": 1, "at": "q = (0, 1/5, 1/5)", "equivalent_wavevectors": 4, "frequency_cm-1": 28, "speed_km_per_s": 2.7, "lifetime_ps": 14, "percent_of_heat": 1.6}], "heat_capacity_weighted_anharmonic_linewidth_percent_of_frequency": 6.7, "cubic_forces_at_classical_thermal_displacements_percent_of_harmonic": 22, "four_phonon_percent_of_heat_carrying_phonons_scattering": 16, "tunnelling_percent_of_conductivity": 32}, "structure": {"cell": {"a": 4.913, "b": 8.72, "c": 9.029}, "sites": [["Ti", "8c", 0.2228, 0.1548, 0.3774], ["O", "4a", 0.6933, 0, 0], ["O", "4b", 0, 0.6515, 0.25], ["F", "4b", 0, 0.0202, 0.25], ["F", "4b", 0, 0.2958, 0.25], ["F", "8c", 0.1315, 0.1848, 0.9941]], "relaxed_in": "r²SCAN+rVV10", "starting_structure": "a calculated one from the Materials Project"}, "ground_state": {"method": "r²SCAN+rVV10", "program": "dft", "energy_above_hull_meV_per_atom": 16, "magnetic_order": "none"}, "notes_on_the_results": {"notes": ["The conductivity would be 13% higher without four-phonon scattering, and unchanged in the relaxation-time approximation.", "Our own correction for the longest sound waves, which phono3py's mesh samples poorly, gives 8% of the conductivity.", "The grains' walls are taken to scatter every phonon. The conductivity in grains includes 0.92 W/(m K) of tunnelling, which was calculated again with the walls' scattering added to the modes' widths. The values by axis within one grain include tunnelling.", "Tunnelling isn't calculated again for the mean values without four-phonon scattering and with one isotope of each element, but is held at 0.92 W/(m K).", "By the fitted force constants, the lowest optical mode at Γ is 73 cm⁻¹, moving the atoms mostly along b, with 43% of its kinetic energy on Ti, 39% on F (32% on F3) and 18% on O (17% on O1); and the lowest mode of the waves that double the cell, at q = (0, 0, 1/2), is 50 cm⁻¹, moving the atoms mostly along b, with 46% of its kinetic energy on Ti, 38% on F (24% on F3) and 15% on O (10% on O1). A mode can be low because its atoms are heavy, so these shares needn't show which atom is held most loosely.", "At 600 K its phonons are strongly damped. Heat then also shifts their frequencies, which is left out, and can change the value by a third or more.", "A separate calculation of its harmonic spectrum, by frozen waves, found no imaginary mode at its own wavevectors.", "The remaining notes are on the crystal's structure and ground state.", "The crystal's relaxation began in space group P2_1 with 16 atoms in the primitive cell, and ended within 0.03 Å of the higher symmetry of space group C222_1.", "The crystal's strongest bonds, judged by their lengths, formed layers before its relaxation, and now form a three-dimensional network.", "The crystal lies 16 meV per atom above another structure of this formula, one from our own calculations in space group P3_121."]}, "run_times": {"this_property": ["Drawing of randomly displaced supercells: 2 s on 4 vCPUs (Intel Xeon).", "r²SCAN+rVV10 single point, 84 runs: from 6 s (48 atoms, 2×2×2 k-mesh) to 35 s (80 atoms, 6 k-points) on 16 vCPUs, summing to 14 min.", "r²SCAN+rVV10 single point, 6 runs (48 atoms, 6 k-points): 13 to 16 s each on 4 vCPUs (Intel Xeon), summing to 87 s.", "r²SCAN DFPT permittivity and Born charges with their ground state (16 atoms, 48 k-points, further k-points of its own for the field's response): 13 s on 16 vCPUs (Intel Xeon).", "phono3py and FourPhonon, phonon Boltzmann transport with three-phonon scattering and randomly sampled four-phonon processes, after a fit of force constants to given forces (16 atoms, 450 three-phonon q-points): 5.0 min on 16 vCPUs (AMD EPYC).", "Together these used 5.3 vCPU-hours."]}}